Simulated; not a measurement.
{"formula": "RbLaNb6Cl18", "space_group": "R3", "property": "relaxed structure and formation energy", "method": {"name": "r²SCAN+rVV10", "program": "dft"}, "notes": ["A learned potential took the relaxation's first steps, and DFT finished it. No distortion of lower symmetry was looked for, except any that an order of spins or orbitals brings, so the crystal may be unstable against one.", "The hull is built from a list of measured and predicted phases of these elements, in the same method. Most of those were relaxed by a learned potential and then loosely by DFT, which in a few left the potential's cell as it was.", "In our tests the cohesive energies of 22 transition metals missed by 0.4 eV per atom on average, and a compound carries its elements' errors in proportion.", "A label such as Nb1 counts that element's sites, in the structure's order.", "The formation energy is relative to bcc Rb, double hcp La, bcc Nb and Cl₂ molecules.", "Our list of phases has no other structure of this formula, so none was compared.", "The gap of a halide in r²SCAN+rVV10 is typically 25 to 35% too narrow, by our tests."], "values": {"formation_energy_eV_per_atom": -1.869, "energy_above_hull_meV_per_atom": 0, "cohesive_energy_eV_per_atom": 4.53, "band_gap_eV": 1.2, "gap_is_direct": false, "least_direct_gap_eV": 1.22, "density_g_per_cm3": 3.63, "volume_Å3_per_atom": 24.99, "magnetic_order": "none", "dimensions_of_bonding": 3, "is_polar": true, "nearest_neighbours_Å": {"Nb–Cl": 2.45, "La–Cl": 2.77, "Rb–Cl": 3.39}, "neighbours": {"Rb": "12 Cl at 3.39 to 3.60 Å [RbCl₁₂ anticuboctahedron]", "La": "6 Cl (3 at 2.77 and 3 at 2.82 Å) [LaCl₆ octahedron]", "Nb1 and Nb2": "5 Cl at 2.45 to 2.66 Å and 4 Nb at 2.90 to 2.91 Å", "Cl1": "1 Nb at 2.64 Å and 1 La at 2.77 Å", "Cl2, Cl5 and Cl6": "2 Nb at 2.46 to 2.47 Å (72° apart) and 1 Rb at 3.53 to 3.60 Å", "Cl3": "2 Nb at 2.45 Å (73° apart)", "Cl4": "1 Nb at 2.66 Å, 1 La at 2.82 Å and 1 Rb at 3.39 Å"}, "lowest_mixture_of_other_formulas": [{"formula": "RbNb4Cl11", "space_group": "Pmma", "share_of_atoms": 0.615, "formation_energy_eV_per_atom": -1.736, "structure_is_from": "the Materials Project"}, {"formula": "Nb3Cl7", "space_group": "Cmce", "share_of_atoms": 0.22, "formation_energy_eV_per_atom": -1.604, "structure_is_from": "the Materials Project"}, {"formula": "LaCl3", "space_group": "P6_3/m", "share_of_atoms": 0.154, "formation_energy_eV_per_atom": -2.871, "structure_is_from": "the Materials Project"}, {"formula": "Nb", "share_of_atoms": 0.011}], "energy_above_that_mixture_meV_per_atom": -7}, "structure": {"cell": {"a": 9.336, "c": 25.817}, "sites": [["Rb", "3a", 0, 0, -0.0005], ["La", "3a", 0, 0, 0.2756], ["Nb", "9b", 0.0342, 0.1946, 0.8234], ["Nb", "9b", 0.1743, 0.7024, 0.3984], ["Cl", "9b", 0.0371, 0.262, 0.2155], ["Cl", "9b", 0.0418, 0.2295, 0.6684], ["Cl", "9b", 0.0632, 0.2483, 0.4443], ["Cl", "9b", 0.1109, 0.7058, 0.0062], ["Cl", "9b", 0.148, 0.7289, 0.7774], ["Cl", "9b", 0.1442, 0.7075, 0.5531]], "relaxed_in": "r²SCAN+rVV10", "before_relaxation": {"source": "a guess, made by putting other elements into another crystal's structure, and relaxing or resizing it with learned potentials", "space_group": "R3", "cell": {"a": 9.459, "c": 26.071}, "sites": [["Rb", "3a", 0, 0, 0], ["La", "3a", 0, 0, 0.2761], ["Nb", "9b", 0.0363, 0.1931, 0.823], ["Nb", "9b", 0.1775, 0.7041, 0.3986], ["Cl", "9b", 0.0289, 0.2562, 0.2155], ["Cl", "9b", 0.0438, 0.2285, 0.6693], ["Cl", "9b", 0.0633, 0.2544, 0.4443], ["Cl", "9b", 0.1087, 0.6987, 0.0062], ["Cl", "9b", 0.1417, 0.7284, 0.7775], ["Cl", "9b", 0.1489, 0.7099, 0.5523]]}}, "notes_on_the_results": {"notes": ["Through its 6 Cl, La shares corners with 6 Nb. Through its 5 Cl, each Nb shares corners with 1 La and 4 Nb (Nb–Cl–Nb 72 to 73°). That count leaves out Rb.", "The relaxed crystal is itself among the listed phases, one built by analogy with a form of KGdNb₆Cl₁₈.", "No lower state came from starting with parallel or opposed spins.", "The band gap is indirect, from the zone-boundary point k = (0, 0, 1.5) to a point near k = (0.24, −0.12, 0.94). At their nearest, the two edges' k-points lie 0.21 Å⁻¹ apart. The least direct gap lies at a point near k = (0, 0.05, 1.32). Here k is in the reciprocal axes of the conventional cell."], "on_the_method": {"known_error": "On compounds with a large volume per atom in our tests, it missed measured formation enthalpies by 0.06 eV per atom and volumes by 1.7% on average. Its competing phases and elements may have used any of our builds. Put on one zero, their energies agreed within 0.13 meV per atom in nine of ten, but about one magnetic run in fifty ended in another state."}}, "run_times": {"relaxation_and_ground_state": ["The learned potential PET-MAD, first guess at the structure, which DFT may not use (26 atoms): 16 s on 4 vCPUs (AMD EPYC).", "r²SCAN+rVV10 single point, 3 runs (26 atoms): from 10 s (16 k-points, spin-polarised, light settings) to 18 s (4×4×4 k-mesh) on 16 vCPUs, summing to 41 s.", "r²SCAN+rVV10 single point (26 atoms, 16 k-points, light settings): 17 s on 4 vCPUs (Intel Xeon).", "r²SCAN+rVV10 relaxation (26 atoms, 16 k-points, 5 steps): 12 s on 16 vCPUs (Intel Xeon).", "r²SCAN+rVV10 single point with band energies, 3 runs (26 atoms, 16 k-points): from 25 s (bands at 26 k-points) to 42 s (bands at 39 k-points) on 16 vCPUs (Intel Xeon), summing to 94 s.", "Together these used 41 vCPU-minutes."]}}